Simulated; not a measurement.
{"formula": "ScZrRuAl", "space_group": "P4mm", "property": "electric field gradients and quadrupole couplings", "method": {"name": "r²SCAN", "program": "dft", "known_error": "In our tests on 74 crystals, 83 quadrupole couplings of various elements lay typically 10% from the measured ones, and within 25% four times in five, though small ones can be far off."}, "notes": ["The gradients are for atoms at rest. Vzz is the tensor's principal value of largest size. A coupling is the size of eQVzz/h, for the isotope's tabulated quadrupole moment Q (Stone, IAEA, INDC(NDS)-0833, 2021)."], "caution": "Some of these results are doubtful; see the notes after them.", "structure": {"cell": {"a": 3.275, "c": 6.723}, "sites": [["Sc", "1a", 0, 0, 0], ["Zr", "1a", 0, 0, 0.4652], ["Ru", "1b", 0.5, 0.5, 0.229], ["Al", "1b", 0.5, 0.5, 0.7334]], "relaxed_in": "r²SCAN", "starting_structure": "a calculated one from the Alexandria database"}, "values": {"sites": {"Sc": {"Vzz_1e21_V_per_m2": 0.4, "asymmetry": 0.0, "isotope": "45Sc", "quadrupole_coupling_size_MHz": 2.1, "highest_NQR_line_MHz": 0.45}, "Zr": {"Vzz_1e21_V_per_m2": 1.1, "asymmetry": 0.0, "isotope": "91Zr", "quadrupole_coupling_size_MHz": 4.69, "highest_NQR_line_MHz": 1.41}, "Ru": {"Vzz_1e21_V_per_m2": 1.55, "asymmetry": 0.0, "isotope": "101Ru", "quadrupole_coupling_size_MHz": 17.2, "highest_NQR_line_MHz": 5.16}, "Al": {"Vzz_1e21_V_per_m2": -0.18, "asymmetry": 0.0, "Vzz_axis": "along c", "isotope": "27Al", "quadrupole_coupling_size_MHz": 0.628, "highest_NQR_line_MHz": 0.188}}}, "ground_state": {"method": "r²SCAN", "program": "dft", "energy_above_hull_meV_per_atom": 28, "magnetic_order": "none"}, "notes_on_the_results": {"notes": ["By Löwdin's projections, Al's p orbital along the axis of Vzz holds 0.90 electrons, and the two across it 0.83 each on average. These counts move charge from anions to cations, so they compare only between sites with like neighbours, and to about 0.03 electron. In our tests an imbalance of under 0.2 electron followed the gradient poorly.", "At Sc, Zr and Ru, a coarser mesh of k-points may change the gradient by up to a quarter, or by 0.04 × 10²¹ V/m² where it is small."]}, "run_times": {"this_property": ["r²SCAN single point with electric field gradients (4 atoms, 13,750 k-points): 16 s on 16 vCPUs (AMD EPYC).", "r²SCAN single point with electric field gradients (4 atoms, 5,408 k-points): 30 s on 4 vCPUs (AMD EPYC).", "r²SCAN single point (4 atoms, 2,744 k-points): 22 s on 4 vCPUs (AMD EPYC).", "Together these used 7.7 vCPU-minutes."]}}